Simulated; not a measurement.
{"formula": "ScSi", "space_group": "Cmcm", "property": "relaxed structure and ground state", "method": {"name": "SCAN", "program": "VASP 6.6.1", "in_general": "The crystal is relaxed with density functional theory in VASP, a plane-wave PAW code, using SCAN, a meta-GGA functional, with spin. DFT starts from a learned potential's guess (PET-MAD or PET-OMat) where that lies near the starting structure, and from the starting structure too where the guess goes far. A few collinear magnetic orders are tried wherever a moment survives, and the relaxation keeps the starting symmetry unless such an order lowers it. All this is at 0 K, for perfectly ordered crystals, without zero-point energy, spin–orbit coupling, a Hubbard U or long-range dispersion forces. VASP gives the energies, forces and stresses, and our own optimiser moves the atoms and the cell, with the stress corrected for the finite cutoff."}, "structure": {"cell": {"a": 3.987, "b": 9.879, "c": 3.651}, "sites": [["Sc", "4c", 0, 0.1395, 0.25], ["Si", "4c", 0, 0.4195, 0.25]], "relaxed_in": "SCAN", "starting_structure": "a calculated one from the Materials Project", "before_relaxation": {"space_group": "Cmcm", "cell": {"a": 3.994, "b": 9.907, "c": 3.667}, "sites": [["Sc", "4c", 0, 0.1392, 0.25], ["Si", "4c", 0, 0.4194, 0.25]]}}, "values": {"volume_Å3_per_atom": 17.97, "density_g_per_cm3": 3.37, "formation_energy_eV_per_atom": -0.855, "band_gap_eV": 0.0, "magnetic_order": "none"}, "notes_on_the_results": {"notes": ["Relaxed ScSi: space group Cmcm, 4 atoms in the primitive cell, 17.97 Å³ per atom, 3.37 g/cm³", "Neighbours: Sc has 7 Si (5 at 2.77 and 2 at 2.95 Å) and 8 Sc (2 at 3.31, 4 at 3.47 and 2 at 3.65 Å). Si has 2 Si at 2.42 Å (98° apart) and 7 Sc (5 at 2.77 and 2 at 2.95 Å).", "Formation energy: −0.855 eV per atom, from hcp Sc (space group P6_3/mmc, ferromagnetic in SCAN, unlike the real metal) and Si (space group Fd-3m).", "Magnetism: no moments. No lower state came from starting with parallel spins.", "Band gap (SCAN): none, so it is a metal. The density of states at the Fermi level, averaged over about 0.1 eV, is 0.49 per eV per atom."]}, "run_times": {"this_calculation": ["VASP, SCAN single point, 3 runs (4 atoms, light settings): from 32 s (336 k-points) to 67 s (336 k-points, spin-polarised) on 4 vCPUs (Intel Xeon), summing to 2.2 min.", "The learned potential PET-OMat, finite-difference Hessian to precondition DFT's relaxation, 2 runs (4 atoms): 11 to 12 s each on 4 vCPUs (AMD EPYC).", "VASP, SCAN relaxation (4 atoms, 256 k-points, 3 steps): 92 s on 4 vCPUs (Intel Xeon).", "VASP, SCAN relaxation (4 atoms, 1,600 k-points, 3 steps): 2.5 min on 16 vCPUs (Intel Xeon).", "VASP, SCAN single point with band energies (4 atoms, 648 k-points, bands at 256 k-points): 5.6 min on 4 vCPUs (AMD EPYC).", "Together these used 79 vCPU-minutes."]}}